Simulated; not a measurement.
{"formula": "Ba3LaFe2O9", "space_group": "P-3m1", "property": "plasma frequency and Fermi velocity", "method": {"name": "r²SCAN+U (U = 2.5 eV on Fe)", "program": "The DFT code and BoltzTraP2 26.3.1", "known_error": "In our tests on 28 metals, its plasma frequencies missed the measured ones by 13% in the median and were mostly too high, most of all in the magnets Fe and FeSn, at 1.7 and 2.6 times the measured."}, "notes": ["BoltzTraP2 interpolated the bands from 306 irreducible k-points. The sums over the Fermi surface are at 300 K, without spin–orbit coupling. The plasma frequency is Drude's, unscreened. All electrons are taken to have one mean free path λ, which isn't calculated. Correlations that make electrons heavier are left out.", "These figures depend on the U, and this method can leave a real Mott insulator metallic.", "These are the figures of the magnetic order that is given, and can change much with that order.", "The remaining notes are on the crystal's structure and ground state.", "r²SCAN+U can choose the wrong magnetic order, or give one to a crystal that really has none."], "caution": "The crystal's structure or ground state is in some doubt; see the notes after the results.", "values": {"plasma_frequency_eV": 2.22, "rms_fermi_velocity_1e5_m_per_s": 4.14, "resistivity_times_mean_free_path_1e-16_ohm_m2": 42.0, "lowest_plasma_frequency_eV": 2.21, "highest_plasma_frequency_eV": 2.25, "resistivity_times_mean_free_path_along_best_axis_1e-16_ohm_m2": 40.1, "resistivity_times_mean_free_path_along_worst_axis_1e-16_ohm_m2": 43.1, "spin_polarisation_of_current_percent": 100}, "structure": {"cell": {"a": 5.804, "c": 7.287}, "sites": [["Ba", "1a", 0, 0, 0], ["Ba", "2d", "1/3", "2/3", 0.3051], ["La", "1b", 0, 0, 0.5], ["Fe", "2d", "1/3", "2/3", 0.8418], ["O", "3e", 0.5, 0, 0], ["O", "6i", 0.181, 0.819, 0.6952]], "relaxed_in": "r²SCAN+U (U = 2.5 eV on Fe)", "starting_structure": "a calculated one from the Alexandria database"}, "ground_state": {"method": "r²SCAN+U", "program": "dft", "energy_above_hull_meV_per_atom": 76, "magnetic_order": "ferromagnetic"}, "notes_on_the_results": {"notes": ["The plasma frequency is 2.21 eV in the ab plane and 2.25 along c, with a root mean square of 2.22.", "The resistivity times λ is 43.1 × 10⁻¹⁶ Ω m² in the ab plane and 40.1 along c, with a harmonic mean of 42.0.", "The mean plasma frequency is 2.22 eV for the majority spin and 0.00 eV for the minority spin, which add in squares. In these sums the two spins have 0.16 and 0.00 states per eV and atom. With one relaxation time, the current's spin polarisation is 100%, in favour of the majority spin.", "The remaining notes are on the crystal's structure and ground state.", "The Fe ions lie on a symmetry axis and, by a rough count from the net moment, may have their d level partly filled, and no run started from a Jahn–Teller distortion that alternates from ion to ion. So r²SCAN+U could have missed a gap that needs such a distortion, or an order of the orbitals or charges.", "The crystal comes out as a metal with its U, which suits insulators: a U favours moments, and an order of charges or orbitals that would open a gap can be missed."]}, "run_times": {"this_property": ["r²SCAN+U single point with band energies, 5 runs (15 atoms, 576 k-points, spin-polarised): from 18 s (bands at 306 k-points) to 39 s (bands at 320 k-points) on 16 vCPUs, summing to 2.2 min.", "BoltzTraP2, band interpolation and Boltzmann transport, 3 runs (15 atoms): from 2 s (7 bands, 101 irreducible k-points) to 4 s (9 bands, 306 irreducible k-points) on 4 vCPUs (AMD EPYC), summing to 9 s.", "Together these used 37 vCPU-minutes."]}}